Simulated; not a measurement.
{"formula": "Ba2AgTaO6", "space_group": "Fm-3m", "property": "magnetic ground state among collinear orders", "method": {"name": "r²SCAN", "program": "dft", "known_error": "On insulators without a U in our tests, it told rightly whether a magnet has a net moment or is an antiferromagnet in 124 of 135, missed measured ordered moments by 0.4 μB on average, and gave an order to 9 of 22 that really have none. Its competing phases and elements may have used one too. Put on one zero, their energies agreed within 0.13 meV per atom in nine of ten, but about one magnetic run in fifty ended in another state."}, "notes": ["The moments are spins alone, and a site's is that within a sphere whose radius is about 0.4 of its atom's shortest bond.", "The values with spin–orbit coupling rest on a further run, with no atom moved and the spins started along c. All the others leave it out."], "caution": "Some of these results are doubtful; see the notes after them.", "structure": {"cell": {"a": 8.287}, "sites": [["Ag", "4a", 0, 0, 0], ["Ba", "8c", 0.25, 0.25, 0.25], ["Ta", "4b", 0.5, 0.5, 0.5], ["O", "24e", 0.2615, 0, 0]], "relaxed_in": "r²SCAN", "starting_structure": "a calculated one from the Alexandria database"}, "values": {"magnetic_order": "antiferromagnetic", "kind_of_order_is_decided_in_this_method": true, "net_moment_μB_per_formula_unit": 0.0, "site_moments_μB": {"Ag": [0.64, -0.64], "O": [0.11, -0.11]}, "with_spin_orbit": {"sizes_of_spin_moments_μB": {"Ag": 0.64}}, "without_it_on_the_same_k_points": {"sizes_of_spin_moments_μB": {"Ag": 0.64}}, "list_of_orders": [{"order": "the ground state's order (spins opposed in half of the Ag–Ag pairs at 5.87 Å)", "energy_meV_per_magnetic_atom": -100}, {"order": "no moments", "energy_meV_per_magnetic_atom": 0}, {"order": "parallel spins", "energy_meV_per_magnetic_atom": 70}, {"order": "spins opposed in 2/3 of the Ag–Ag pairs at 5.87 Å", "energy_meV_per_magnetic_atom": 75}]}, "ground_state": {"method": "r²SCAN", "program": "dft", "energy_above_hull_meV_per_atom": 59}, "notes_on_the_results": {"notes": ["By their coarse meshes of k-points, the list's energies can be several meV off.", "Spins are opposed in half of the Ag–Ag pairs at 5.86 Å and in all at 8.29 Å. The spins form alternating (111) layers, 4.8 Å apart.", "This is the lowest state found from eight collinear starts. The list's distances and energies, per Ag, are from rougher runs with fewer k-points, on the structure relaxed from parallel spins. With the two compared states relaxed and with the full k-points, this state lies 113 meV per Ag below the state without moments. In the list, the states at 0, +70 and +75 are metals.", "Without a U, the gap in r²SCAN of a compound with moments on an open d shell can be several times too narrow."]}}